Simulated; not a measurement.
{"material": "amorphous Ge₂₇Sb₁₃Se₃₁.₈S₂₈.₂", "family": "chalcogenide glasses", "design": {"Ge": 27, "As": 0, "Sb": 13, "Si": 0, "Ga": 0, "chalcogens": {"Se": 53, "S": 47}}, "nominal_atomic_percent": {"Ge": 27, "Sb": 13, "Se": 31.8, "S": 28.2}, "method": "A learned potential (a NEP fitted to r²SCAN-D3) cooled 16 melts of about 400 atoms from 1400 K at 0.5 K/ps in LAMMPS. The melts were cooled under 0.1 GPa, which was then released. The densities and neighbours are the potential's, at 300 K, over the 16 that stayed amorphous. The mean coordination counts an atom's neighbours, which lie within 1.18 times the sum of the covalent radii. The neighbours are counted in the same way. The rest are means over small cells, which the potential quenched faster. r²SCAN-D3 in the DFT code relaxed the atoms without spin, in a cell whose volume the potential had set, and HSE06 was run on the result. A gap lies between a cell's highest filled and lowest empty levels at Γ. The gap without tail states leaves about four orbitals per hundred atoms out of each band. The formation energy is from the elements' crystals, with no correction. The quench is many orders of magnitude faster than any real melt's, and the glass has no hydrogen or pores, so a deposited film may be denser or lighter. This composition may crystallise or unmix when it is really melted. In tests r²SCAN-D3 lowered the potential's resting cells by 20 to 75 meV/atom, so the potential's structures are approximate.", "check_against_measurements": {"summary": "This method's density was compared with 44 bulk chalcogenide glasses. It was 5% low on average and 12% low at worst, and a change between any two was off by 4.4% (root mean square). Between like glasses of one series it did no better than keeping the volume of an atom constant. The error follows the composition, for a reason that is unchecked. Ge–As–Se glasses with at most 25% Ge and at least 60% Se were 6 to 10% too light and GeS₂ 12%, while selenides with 33 to 40% Ge were within 2%, glasses with Ga within about 3%, and tellurides 0 to 5% too light. The number density is the same quantity over the known mean mass, so it has the same errors. No deposited film was compared, and nor was any gap, formation energy or coordination number.", "properties": {"density": {"bar": "met", "least_change_taken_as_resolved": "13%"}, "number density": {"bar": "met", "least_change_taken_as_resolved": "13%"}}}, "density_g_per_cm3": {"mean": 3.997, "standard_error": 0.014}, "atoms_per_nm3": {"mean": 34.585, "standard_error": 0.122}, "mean_coordination": {"mean": 2.704, "standard_error": 0.004}, "formation_energy_ev_per_atom": {"mean": -0.213, "standard_error": 0.003}, "r2scan_gap_ev": {"mean": 0.953, "standard_error": 0.078}, "r2scan_gap_without_tail_states_ev": {"mean": 1.766, "standard_error": 0.037}, "hse06_gap_ev": {"mean": 1.302, "standard_error": 0.103}, "hse06_gap_without_tail_states_ev": {"mean": 2.238, "standard_error": 0.041}, "each_glass_density_g_per_cm3": [4.045, 4.028, 4.05, 3.898, 4.05, 3.95, 4.05, 4.007, 3.978, 4.074, 3.939, 4.004, 3.928, 4.046, 3.909, 3.99], "neighbours": {"Ge": {"Ge": {"number": 0.181, "distance_angstrom": 2.559}, "Sb": {"number": 0.084, "distance_angstrom": 2.752}, "S": {"number": 1.611, "distance_angstrom": 2.274}, "Se": {"number": 1.894, "distance_angstrom": 2.43}}, "Sb": {"Ge": {"number": 0.174, "distance_angstrom": 2.752}, "Sb": {"number": 0.163, "distance_angstrom": 2.963}, "S": {"number": 1.222, "distance_angstrom": 2.506}, "Se": {"number": 1.458, "distance_angstrom": 2.672}}, "S": {"Ge": {"number": 1.542, "distance_angstrom": 2.274}, "Sb": {"number": 0.563, "distance_angstrom": 2.506}}, "Se": {"Ge": {"number": 1.608, "distance_angstrom": 2.43}, "Sb": {"number": 0.596, "distance_angstrom": 2.672}}}, "small_cells": {"asked": 6, "relaxed": 6, "with_hse06": 6, "whose_relaxation_ended_early": 0, "with_crystalline_order": 0}, "run_times": ["a learned potential's quench at 0.5 K/ps in LAMMPS, 4 melts to a run, 4 runs (400 to 401 atoms): 4,846 to 6,051 s each on 4 vCPUs (AMD EPYC, Intel Xeon).", "a learned potential's quench of 6 small cells in LAMMPS (78 atoms): 240 s on 4 vCPUs (AMD EPYC).", "r²SCAN-D3 relaxation, 6 runs (77 to 78 atoms): 178 to 326 s each on 16 vCPUs (AMD EPYC, Intel Xeon).", "r²SCAN-D3 single point, 6 runs (77 to 78 atoms): 8 to 14 s each on 16 vCPUs (AMD EPYC).", "HSE06 single point, 6 runs (77 to 78 atoms): 32 to 43 s each on 16 vCPUs (AMD EPYC, Intel Xeon)."]}